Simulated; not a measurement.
{"film": "amorphous Ga₂O₃", "defect": "one added H", "series": "Added H atoms in amorphous Ga₂O₃, from site to site", "method": "Plane-wave PAW DFT in our DFT code, at the one k-point (¼, ¼, ¼) and at the film's own fixed lattice. r²SCAN found the structures, with the middle of a smooth cutoff at 330 eV in the searches and then at 540 eV. HSE06, DD-PBE0 and HISS are single points at those structures, at 510 eV. DD-PBE0 has 1/ε∞ = 0.307 of exact exchange, by the film's calculated ε∞, and HISS is a double range-separated hybrid. An even number of electrons was relaxed without spin, and then tested for a lower magnetic state in r²SCAN, but in the hybrids only at saddles with a narrow gap. \"HSE06, relaxed\" is no single point, but has each structure converged again in HSE06. At each charge DFT relaxed starting structures about the site, and for a full shell that stayed there a learned potential proposed more. The lowest form at the site was taken, which needn't be the lowest in the cell. Where hops were searched, it then settled, step by step, into any lower minimum that it reaches with its electrons kept, either over less than 0.2 eV or, if that minimum is no hop away, by a way no higher than its lowest hop. Values are for the settled form unless they say otherwise. H was searched throughout one sphere, of radius 3.5 Å about an O, so its forms lie at different places. At +1 it's a hydroxyl. At −1 it was searched as H⁻ on metal, and separately as a hydroxyl beside two electrons that metals trap within 4.2 Å of the H, and a level takes the lower of those in each method unless it says otherwise. That second search mostly began by drawing two metals together as the O between them made way. It had no learned potential, hops or settling, so how fast its form arises is unknown, and charge 0 wasn't started from it. A hop moves an O or H by over 1.5 Å to another site, or changes what an H is bonded to. It keeps any trapped electrons at every minimum and saddle on its way, and in r²SCAN has a barrier back of at least 0.15 eV. Its barrier is r²SCAN's highest saddle over the start, with no zero-point energy or correction for images. Where it has several, those within 0.1 eV of that one were tested too, and some lower ones, as where its prefactor is large. Its rate adds the waiting time over any of them that lengthens the wait by a quarter or more in some method. An untested one may still be the slowest. A rate is along that one way, and counts no time in any minimum but the start. A hop's end may fall further. A single hop may be undone, so these aren't the activation energies of diffusion. Climbing-image nudged elastic bands (NEBs) ran towards the likeliest neighbouring minima. A saddle was sought at each hump, and any that converged was relaxed down both sides, until saddles, or NEBs with no hump, joined the two ends, or a few rounds had run. The lowest hops found are given, with each sort of end in turn. Rates are from harmonic transition-state theory with quantum modes and no thermal expansion, times Skodje and Truhlar's tunnelling factor for a parabolic barrier. A prefactor is one saddle's rate divided by exp(−barrier/kT), so it includes the zero-point energy, which the barrier leaves out. Every method's rate has r²SCAN's prefactor, in which any other mode within 15 cm⁻¹ of zero counts as 15. The modes are the whole cell's, at the lower cutoff. Structures and charges are r²SCAN's. In, Ga and Zn count as bonded to O within 2.65, 2.35 and 2.5 Å, and to H within 2.45, 2.2 and 2.25. A bond to O is broken or made if it passes that by 0.15 Å on both sides. Coordinates are in Å from the O, the vacant site, the H or the middle of two H.", "film's_making": "The film is modelled by 8 cubic, periodic and stoichiometric cells of 180 atoms, with no surface and no hydrogen of their own. A learned potential cooled each from a melt, at 10 K/ps from 1,900 to 700 K, at no pressure. r²SCAN relaxed the cells to zero pressure, though a cube keeps a shear stress of about 1 GPa, and aged them: it put a vacancy (neutral, and +2) or a proton at each O, or a hydride beside each metal atom, relaxed, undid that and relaxed again, and kept any form that was over 0.04 eV lower with no O–O or metal–metal bond. A wider search can still find lower ones. A sputtered or ALD film isn't made so, and its structure may differ.", "known_errors": "At 34 sites r²SCAN's search was repeated with twice the effort and another seed. Of their 50 lowest barriers, 37 stayed within 0.05 eV. The rest moved by a median of 24%, and three several-fold, mostly as the defect began in another form. At the full cutoff and with opposite finite differences, 12 hops' r²SCAN prefactors moved by 0.08 of a decade (root mean square; 20%), but the harmonic approximation itself wasn't tested. Converged again in cells eight times as large, in r²SCAN at the lower cutoff, 61 barriers moved by 0.10 eV (root mean square; 12% of their mean), and most where the defect rearranges the film widely. Nine more had saddles whose filled level lay over r²SCAN's conduction edge or within 0.3 eV of it, and at least four of those ionised. Even with their electrons kept at the defect, the nine fell by 25% on average (17% in HSE06 at those structures), and two by over 75%. At the same structures, 31 r²SCAN barriers differed in VASP by 0.05 eV (root mean square; 6%). Against the RPA at the same structures, 36 barriers of defects with H were on average 12% lower in r²SCAN, and 7 to 8% in HSE06 and DD-PBE0, while HISS's scattered by 12%. For 24 of bare vacancies, the root mean square difference was 5% in HSE06 and DD-PBE0, 10% in r²SCAN and 14% in HISS. ", "lab_check": "We found no measurement of single hops in a film, or of H⁻'s, so only H⁺'s long-range diffusion was tested. For H⁺ in crystalline In₂O₃, HSE06's diffusivity at 450 °C was 6 times the measured one, within our bar of 30 times, but its activation energy was 44% (0.21 eV) too high, which misses our bar of 25%. In amorphous InGaZnO₄, HSE06's diffusivity (a geometric mean of eight cells) was off from four measured ones by a factor of 12 (from the logarithms' root mean square), within the bar of 30, being about 12 times too low at 100 °C and 19 times too high at 400. Its activation energy was 54% (0.44 eV) over the slope through those four, which misses the bar of 25%, and the other methods' were 46 to 68% over. The search was widened after the first comparison, in which HSE06 had a factor of 14 and 61%. The four are from one study, by way of a later paper's figure, of films rich in H whose ratio we took to be 1:1:1, and don't lie on one line: deuterium's slope up to 200 °C is 0.89 eV, and H's from 300 °C is 1.29. In crystalline ZnO, where we set no bar as measured slopes disagree, HSE06's diffusivity at 300 °C was about 85 times two measured ones, which traps may lower. Models of films' anneals and transistors' drift that were built on like calculations have missed their tests against measurements.", "cell": {"atoms": "Ga72 O108", "side_Å": 12.91, "film's_density_g/cm³": 5.26}, "site": "cell 6, site 112, an O that was chosen at random, apart from its cell's others", "charges": [{"charge": "+1", "start": {"hydrogen_is": "a hydroxyl", "hydrogen": [{"nearest_O_Å": 0.967, "next_O_Å": 2.06, "between_those_O_Å": 2.52, "nearest_O's_metals": "Ga at 1.87 Å (4 O), Ga at 1.98 Å (5 O)", "Bader_charge_e": 0.6}]}, "search": "17 relaxations at neighbouring places, 36 NEBs and 40 saddles", "hops": [{"hop": "the proton moves to another O", "saddles_on_the_way": 3, "at_the_highest": "a rearrangement on the way", "H_moves_Å": [0.85], "film's_change": {"furthest_move": "O by 1.32 Å", "move_over_0.5_Å": "4 O and 2 Ga", "bonds_broken": "5 Ga–O", "bonds_made": "6 Ga–O"}, "saddle": {"its_unstable_mode_moves_most": "Ga", "hydrogen": [{"nearest_O_Å": 0.971, "next_O_Å": 2.11, "between_those_O_Å": 2.53, "nearest_O's_metals": "Ga at 1.87 Å (4 O), Ga at 1.95 Å (5 O)", "Bader_charge_e": 0.61}], "moving_O's_metals": "Ga at 1.86 Å (5 O), Ga at 2.07 Å (6 O)", "atoms_within_3.5_Å_of_the_moving_O_xyz": "O 0.00 0.00 0.00; Ga -0.53 -1.71 -0.48; Ga 2.02 -0.47 -0.05; Ga -1.71 1.65 -0.87; O 1.31 -2.23 -0.68; Ga 1.37 1.58 -1.71; O 2.22 1.61 -0.12; O -2.04 -1.83 0.82; O -0.41 1.77 -2.22; O 1.97 -0.11 -2.09; O 0.64 1.68 2.31; O -0.90 -1.49 -2.37; O 0.61 -1.89 2.20; O -2.15 1.90 0.95; Ga -1.18 1.50 2.42; Ga 1.12 -0.14 2.92; O 2.59 -0.15 1.81; Ga -1.23 -1.89 2.47; O -0.96 -0.17 3.27; Ga 0.81 -1.10 -3.13; O -3.00 0.55 -1.56", "imaginary_wavenumber_cm⁻¹": 97}, "end": {"hydrogen_is": "a hydroxyl", "hydrogen": [{"nearest_O_Å": 0.985, "next_O_Å": 1.86, "between_those_O_Å": 2.83, "nearest_O's_metals": "Ga at 1.99 Å (5 O), Ga at 2.07 Å (5 O)", "Bader_charge_e": 0.61}]}, "end_over_the_start_eV": {"r²SCAN": 0.05, "HSE06": 0.13, "DD-PBE0": 0.18, "HISS": 0.29, "HSE06, relaxed": 0.12}, "barrier_eV": {"r²SCAN": 0.29, "HSE06": 0.39, "DD-PBE0": 0.45, "HISS": 0.61, "HSE06, relaxed": 0.39}, "barrier's_range_across_methods": {"eV": 0.32, "percent_of_their_mean": 75}, "zero-point_change_eV": -0.06, "other_saddles_that_slow_it": [{"over_r²SCAN's_highest_eV": {"r²SCAN": -0.05, "HSE06": -0.12, "DD-PBE0": -0.16, "HISS": -0.26}, "imaginary_wavenumber_cm⁻¹": 370, "zero-point_change_eV": -0.12, "prefactor_THz": {"100 °C": 74.0, "250 °C": 27.0, "400 °C": 16.0}}], "rates": {"100 °C": {"prefactor_THz": 26.0, "log10_of_the_rate_per_second": {"r²SCAN": 9.5, "HSE06": 8.1, "DD-PBE0": 7.3, "HISS": 5.1, "HSE06, relaxed": 8.1}, "range_in_decades": 4.3, "H's_rate_over_D's": 1.1}, "250 °C": {"prefactor_THz": 18.0, "log10_of_the_rate_per_second": {"r²SCAN": 10.4, "HSE06": 9.5, "DD-PBE0": 8.9, "HISS": 7.4, "HSE06, relaxed": 9.5}, "range_in_decades": 3.0, "H's_rate_over_D's": 1.2}, "400 °C": {"prefactor_THz": 16.0, "log10_of_the_rate_per_second": {"r²SCAN": 10.9, "HSE06": 10.2, "DD-PBE0": 9.8, "HISS": 8.6, "HSE06, relaxed": 10.2}, "range_in_decades": 2.3, "H's_rate_over_D's": 1.3}}, "notes": ["Its rates, and H's over D's (in r²SCAN), count the other saddle given too, while the barrier and the prefactor beside them are those of r²SCAN's highest alone. A height over it is from single points at both saddles, as the search left them, with spin tested only at a narrow gap. Relaxed HSE06 takes HSE06's."]}, {"hop": "the proton moves to another O", "saddles_on_the_way": 1, "H_moves_Å": [1.65], "film's_change": {"furthest_move": "O by 0.39 Å"}, "saddle": {"its_unstable_mode_moves_most": "H", "hydrogen": [{"nearest_O_Å": 1.19, "next_O_Å": 1.3, "between_those_O_Å": 2.49, "nearest_O's_metals": "Ga at 1.84 Å (4 O), Ga at 2.01 Å (5 O)", "Bader_charge_e": 0.63}], "atoms_within_3.5_Å_of_the_moving_H_xyz": "H 0.00 0.00 0.00; O -0.67 -0.87 0.46; O 0.79 0.94 -0.42; Ga -1.65 -0.07 1.79; O -1.37 1.15 -1.79; O 1.48 -2.02 -0.67; Ga 1.85 1.62 0.91; Ga 0.21 -2.67 0.58; O 2.23 -0.13 1.62; Ga 0.55 1.50 -2.25; Ga 0.52 -1.70 -2.25; Ga 2.83 -1.02 0.09; O -1.36 -1.65 -2.31; O -1.81 1.79 1.93; O 1.17 -0.14 -2.98; O -0.51 -0.24 3.22; Ga 1.17 -1.00 2.92; Ga -2.15 2.57 -0.96; O 1.06 2.37 2.34", "imaginary_wavenumber_cm⁻¹": 859}, "end": {"hydrogen_is": "a hydroxyl", "hydrogen": [{"nearest_O_Å": 0.983, "next_O_Å": 2.31, "between_those_O_Å": 3.18, "nearest_O's_metals": "Ga at 1.90 Å (4 O), Ga at 2.17 Å (5 O), Ga at 2.30 Å (5 O)", "Bader_charge_e": 0.62}]}, "end_over_the_start_eV": {"r²SCAN": 0.94, "HSE06": 0.98, "DD-PBE0": 1.01, "HISS": 1.08, "HSE06, relaxed": 0.97}, "barrier_eV": {"r²SCAN": 1.1, "HSE06": 1.13, "DD-PBE0": 1.18, "HISS": 1.26, "HSE06, relaxed": 1.13}, "barrier's_range_across_methods": {"eV": 0.16, "percent_of_their_mean": 14}, "zero-point_change_eV": -0.14, "rates": {"100 °C": {"prefactor_THz": 650.0, "log10_of_the_rate_per_second": {"r²SCAN": 0.0, "HSE06": -0.4, "DD-PBE0": -1.1, "HISS": -2.1, "HSE06, relaxed": -0.4}, "range_in_decades": 2.1, "H's_rate_over_D's": 3.0}, "250 °C": {"prefactor_THz": 220.0, "log10_of_the_rate_per_second": {"r²SCAN": 3.8, "HSE06": 3.5, "DD-PBE0": 3.0, "HISS": 2.3, "HSE06, relaxed": 3.5}, "range_in_decades": 1.5, "H's_rate_over_D's": 2.5}, "400 °C": {"prefactor_THz": 120.0, "log10_of_the_rate_per_second": {"r²SCAN": 5.9, "HSE06": 5.6, "DD-PBE0": 5.3, "HISS": 4.7, "HSE06, relaxed": 5.7}, "range_in_decades": 1.2, "H's_rate_over_D's": 2.1}}}, {"hop": "the proton moves to another O", "saddles_on_the_way": 3, "at_the_highest": "a rearrangement on the way", "H_moves_Å": [4.96], "film's_change": {"furthest_move": "O by 1.29 Å", "move_over_0.5_Å": "4 O and 2 Ga", "bonds_broken": "3 Ga–O", "bonds_made": "5 Ga–O"}, "saddle": {"its_unstable_mode_moves_most": "O", "hydrogen": [{"nearest_O_Å": 0.987, "next_O_Å": 1.65, "between_those_O_Å": 2.49, "nearest_O's_metals": "Ga at 1.93 Å (5 O), Ga at 2.00 Å (5 O)", "Bader_charge_e": 0.57}], "moving_O's_metals": "Ga at 1.83 Å (4 O), Ga at 1.84 Å (4 O), Ga at 2.34 Å (5 O)", "atoms_within_3.5_Å_of_the_moving_O_xyz": "O 0.00 0.00 0.00; H 1.29 -0.46 -0.92; Ga -0.86 -0.60 -1.50; Ga 0.63 -0.35 1.69; Ga 1.77 1.46 -0.47; O 1.83 -0.14 -1.68; O 2.04 0.75 1.28; O -2.34 1.32 1.03; O -2.57 -1.06 -0.90; O 0.07 -2.16 -2.00; O -1.16 0.66 -2.77; O -0.29 0.18 3.12; O 0.84 -2.20 2.18; O 1.07 2.67 -1.73; Ga -3.46 0.33 -0.04", "imaginary_wavenumber_cm⁻¹": 52}, "end": {"hydrogen_is": "a hydroxyl", "hydrogen": [{"nearest_O_Å": 0.969, "next_O_Å": 2.16, "between_those_O_Å": 3.02, "nearest_O's_metals": "Ga at 1.86 Å (5 O), Ga at 2.19 Å (5 O)", "Bader_charge_e": 0.61}]}, "end_over_the_start_eV": {"r²SCAN": -0.02, "HSE06": 0.01, "DD-PBE0": 0.04, "HISS": 0.12, "HSE06, relaxed": 0.01}, "barrier_eV": {"r²SCAN": 1.12, "HSE06": 1.15, "DD-PBE0": 1.17, "HISS": 1.27, "HSE06, relaxed": 1.15}, "barrier's_range_across_methods": {"eV": 0.15, "percent_of_their_mean": 13}, "zero-point_change_eV": -0.03, "rates": {"100 °C": {"prefactor_THz": 26.0, "log10_of_the_rate_per_second": {"r²SCAN": -1.6, "HSE06": -2.1, "DD-PBE0": -2.4, "HISS": -3.7, "HSE06, relaxed": -2.1}, "range_in_decades": 2.1, "H's_rate_over_D's": 1.0}, "250 °C": {"prefactor_THz": 24.0, "log10_of_the_rate_per_second": {"r²SCAN": 2.6, "HSE06": 2.3, "DD-PBE0": 2.1, "HISS": 1.1, "HSE06, relaxed": 2.3}, "range_in_decades": 1.5, "H's_rate_over_D's": 1.0}, "400 °C": {"prefactor_THz": 22.0, "log10_of_the_rate_per_second": {"r²SCAN": 5.0, "HSE06": 4.8, "DD-PBE0": 4.6, "HISS": 3.8, "HSE06, relaxed": 4.8}, "range_in_decades": 1.2, "H's_rate_over_D's": 1.0}}}]}, {"charge": "−1", "start": {"hydrogen_is": "H on metal", "hydrogen": [{"nearest_O_Å": 2.503, "its_metals": "Ga at 1.57 Å (4 O)", "Bader_charge_e": -0.43}]}, "search": "41 relaxations at neighbouring places, 22 NEBs and 22 saddles", "ionising": "It can give electrons to the conduction band, as it becomes a hydroxyl. In r²SCAN the lowest such way found has its top 0.97 eV over the start. That is only an upper bound, and has no rate, since the band lies well over its true edge at this k-point.", "hops": [{"hop": "H moves among the metals", "saddles_on_the_way": 1, "H_moves_Å": [2.32], "film's_change": {"furthest_move": "Ga by 0.76 Å", "move_over_0.5_Å": "1 Ga and 2 O", "bonds_broken": "1 Ga–O", "bonds_made": "2 Ga–O"}, "saddle": {"its_unstable_mode_moves_most": "H", "hydrogen": [{"nearest_O_Å": 2.478, "its_metals": "Ga at 1.61 Å (4 O)", "Bader_charge_e": -0.44}], "atoms_within_3.5_Å_of_the_moving_H_xyz": "H 0.00 0.00 0.00; Ga 1.14 1.09 0.33; O 1.93 -0.77 1.35; Ga -1.99 -0.73 1.31; O 0.66 2.13 -1.26; O -1.63 0.59 -2.08; O -1.63 -2.21 0.28; O 0.66 1.90 1.90; O 1.07 -2.57 -0.86; O -2.20 1.13 1.57; Ga 0.25 1.08 -2.74; O -0.85 -0.89 2.77; Ga 2.54 -1.65 -0.12; Ga 0.85 -1.65 2.53; O 0.83 -0.68 -3.06; O 2.82 1.84 0.00; Ga 0.15 -2.28 -2.47; O -1.58 2.98 -0.06; Ga -1.07 2.63 1.84; Ga -2.52 1.97 -1.26; Ga -0.15 -3.48 0.26", "imaginary_wavenumber_cm⁻¹": 94}, "end": {"hydrogen_is": "H on metal", "hydrogen": [{"nearest_O_Å": 2.298, "its_metals": "Ga at 1.68 Å (4 O), Ga at 1.76 Å (4 O)", "Bader_charge_e": -0.49}]}, "end_over_the_start_eV": {"r²SCAN": 0.19, "HSE06": 0.27, "DD-PBE0": 0.34, "HISS": 0.52, "HSE06, relaxed": 0.22}, "barrier_eV": {"r²SCAN": 0.38, "HSE06": 0.43, "DD-PBE0": 0.48, "HISS": 0.54, "HSE06, relaxed": 0.44}, "barrier's_range_across_methods": {"eV": 0.16, "percent_of_their_mean": 35}, "zero-point_change_eV": -0.04, "rates": {"100 °C": {"prefactor_THz": 8.7, "log10_of_the_rate_per_second": {"r²SCAN": 7.7, "HSE06": 7.1, "DD-PBE0": 6.5, "HISS": 5.6, "HSE06, relaxed": 7.0}, "range_in_decades": 2.2, "H's_rate_over_D's": 1.1}, "250 °C": {"prefactor_THz": 6.8, "log10_of_the_rate_per_second": {"r²SCAN": 9.1, "HSE06": 8.7, "DD-PBE0": 8.3, "HISS": 7.6, "HSE06, relaxed": 8.6}, "range_in_decades": 1.5, "H's_rate_over_D's": 1.1}, "400 °C": {"prefactor_THz": 6.1, "log10_of_the_rate_per_second": {"r²SCAN": 9.9, "HSE06": 9.5, "DD-PBE0": 9.2, "HISS": 8.7, "HSE06, relaxed": 9.5}, "range_in_decades": 1.2, "H's_rate_over_D's": 1.1}}, "notes": ["In HISS there is little or no barrier back, so the end wouldn't last."]}, {"hop": "from H on metal to a hydroxyl", "saddles_on_the_way": 2, "H_moves_Å": [1.73], "film's_change": {"furthest_move": "O by 1.25 Å", "move_over_0.5_Å": "1 O and 1 Ga", "bonds_broken": "2 Ga–O", "bonds_made": "2 Ga–O"}, "saddle": {"its_unstable_mode_moves_most": "H", "hydrogen": [{"nearest_O_Å": 1.143, "next_O_Å": 2.47, "between_those_O_Å": 2.72, "nearest_O's_metals": "Ga at 1.89 Å (4 O), Ga at 2.02 Å (4 O), Ga at 2.08 Å (5 O)", "Bader_charge_e": 0.3}], "atoms_within_3.5_Å_of_the_moving_H_xyz": "H 0.00 0.00 0.00; O 0.01 0.42 -1.06; Ga -0.44 -0.46 1.94; Ga -1.00 1.80 0.01; O 2.45 0.28 0.13; Ga -0.83 -0.79 -2.24; Ga 1.98 0.82 -1.61; O -0.22 -2.38 1.37; O -0.14 -2.33 -1.54; O 0.17 2.89 0.98; O -0.76 1.31 2.94; Ga 1.72 -2.37 -1.53; O -2.34 -0.56 2.32; O -2.78 1.69 0.75; Ga -1.06 -3.19 -0.06; O -2.63 -2.18 -0.30", "imaginary_wavenumber_cm⁻¹": 892}, "end": {"hydrogen_is": "a hydroxyl", "hydrogen": [{"nearest_O_Å": 0.985, "next_O_Å": 2.05, "between_those_O_Å": 2.52, "nearest_O's_metals": "Ga at 1.85 Å (4 O), Ga at 2.02 Å (5 O), Ga at 2.28 Å (4 O)", "Bader_charge_e": 0.59}], "trapped_electrons": {"of_the_highest_filled_level": "Ga with 4 O has 19% (and gains 0.56 e), Ga with 4 O has 18% (and gains 0.56 e)", "closest_of_those_metals": "Ga–Ga at 2.67 Å, against 3.87 in the perfect film"}}, "end_over_the_start_eV": {"r²SCAN": 1.56, "HSE06": 1.64, "DD-PBE0": 1.77, "HISS": 2.08, "HSE06, relaxed": 1.63}, "barrier_eV": {"r²SCAN": 1.77, "HSE06": 1.93, "DD-PBE0": 2.1, "HISS": 2.47, "HSE06, relaxed": 1.91}, "barrier's_range_across_methods": {"eV": 0.7, "percent_of_their_mean": 34}, "zero-point_change_eV": -0.17, "rates": {"100 °C": {"prefactor_THz": 9100.0, "log10_of_the_rate_per_second": {"HSE06": -10.1, "DD-PBE0": -12.4, "HISS": -17.4, "HSE06, relaxed": -9.8}, "range_in_decades": 7.6, "H's_rate_over_D's": 1.9}, "250 °C": {"prefactor_THz": 3300.0, "log10_of_the_rate_per_second": {"HSE06": -3.0, "DD-PBE0": -4.7, "HISS": -8.3, "HSE06, relaxed": -2.8}, "range_in_decades": 5.4, "H's_rate_over_D's": 1.7}, "400 °C": {"prefactor_THz": 2100.0, "log10_of_the_rate_per_second": {"HSE06": 0.9, "DD-PBE0": -0.4, "HISS": -3.2, "HSE06, relaxed": 1.0}, "range_in_decades": 4.2, "H's_rate_over_D's": 1.6}}, "notes": ["At the saddle, in r²SCAN, the highest filled level lies over the conduction edge or within 0.3 eV of it, so in a larger cell the band may take its electrons.", "Its prefactor is unusually large, as the modes are much softer at the saddle. The harmonic rate may be too high, or another of its saddles may limit it."]}]}], "note_on_the_runs": "A run of rough relaxations has up to four, with the time of all and the steps of the longest.", "run_times": ["rough r²SCAN relaxations of a search, in our DFT code, 17 runs (181 atoms): 82 to 732 s each on 8 vCPUs (AMD EPYC, Intel Xeon).", "rough r²SCAN bands, with their saddles and descents, in our DFT code, 58 runs (181 atoms): 148 to 3,539 s each on 8 vCPUs (AMD EPYC, Intel Xeon).", "r²SCAN saddle search and single point, in our DFT code, 6 runs (181 atoms): 289 to 431 s each on 8 vCPUs (AMD EPYC).", "single points in HSE06, DD-PBE0, HISS, with the search for lower states, in our DFT code, 10 runs (181 atoms): 37 to 110 s each on one H200.", "HSE06 saddle search and single point, in our DFT code, 5 runs (181 atoms): 24 to 35 s each on one H200.", "r²SCAN relaxation and single point, in our DFT code, 5 runs (181 atoms): 219 to 524 s each on 8 vCPUs (AMD EPYC, Intel Xeon).", "HSE06 relaxation and single point, in our DFT code, 5 runs (181 atoms): 23 to 34 s each on one H200.", "the whole cell's rough r²SCAN force constants, by finite differences, in our DFT code, 7 runs (181 atoms): 165 to 211 s each on one H200.", "the whole cell's rough r²SCAN force constants, by finite differences, in our DFT code, 2 runs (181 atoms): 205 s each on one H100.", "single points in r²SCAN, HSE06, DD-PBE0, HISS, with the search for lower states, in our DFT code, 4 runs (181 atoms): 43 to 50 s each on one H100."]}